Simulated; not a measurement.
{"formula": "C12H14N2O3S", "space_group": "P-1", "property": "orbital make-up of the electronic states", "method": {"name": "r²SCAN+rVV10, with Löwdin's projections of the states", "program": "our DFT code", "known_error": "In our tests on 61 crystals, our DFT code and VASP agreed within 0.05 eV on a centre and 1 point on a share nine times in ten, but another choice of orbitals often changes a share by 10 to 60% of itself, and typically moves a centre by 0.1 eV, or by 0.3 for an early metal's d and 0.7 for a metal's p."}, "notes": ["Our DFT code projects the states on free atoms' orbitals, made orthogonal by Löwdin's method, and our own script averages over energy, so counts and shares are approximate.", "A shell's centre is the mean energy of the middle 80% of its filled states, over all its element's atoms, and its marks are the means around their 10% and 90% points. Its count includes its share of the bonds, so a formally empty shell has one too.", "Energies are from the valence-band top, and states are counted down to −12 eV. A shell may have gaps between its marks, so its centre is a mean and needn't be a level. Weight in a distant band can pull a mark far out, and the centre too.", "The shares of the highest filled and the lowest empty state are means over any states that are degenerate with them. Those within 0.3 eV can differ, since a flatter band nearby can outweigh that state.", "The rest of the states lies in shells that aren't named, such as most elements' outer s, or in no orbital, as between the atoms.", "The remaining notes are on the crystal's structure and ground state.", "In a crystal of molecules, the gap in r²SCAN+rVV10 was typically 35 to 45% narrower than by G₀W₀ in our tests."], "caution": "Some of these results are doubtful; see the notes after them.", "values": {"filled_shells": {"C 2p": {"electrons_per_atom": 2.8, "centre_eV": -5.03, "lower_mark_eV": -9.4, "upper_mark_eV": -1.6}, "H 1s": {"electrons_per_atom": 0.7, "centre_eV": -6.01, "lower_mark_eV": -10.5, "upper_mark_eV": -3.1}, "O 2p": {"electrons_per_atom": 4.7, "centre_eV": -4.22, "lower_mark_eV": -8.3, "upper_mark_eV": -2.0}, "N 2p": {"electrons_per_atom": 3.7, "centre_eV": -4.92, "lower_mark_eV": -10.2, "upper_mark_eV": -1.1}, "S 3p": {"electrons_per_atom": 1.3, "centre_eV": -7.54, "lower_mark_eV": -10.8, "upper_mark_eV": -4.1}}, "shares_within_0.3_eV_of_the_valence_band_top_percent": {"C 2p": 69, "N 2p": 26, "O 2p": 2, "H 1s": 1, "the rest": 1}, "shares_within_0.3_eV_of_the_conduction_band_bottom_percent": {"C 2p": 70, "N 2p": 15, "S 3p": 4, "O 2p": 4, "H 1s": 1, "the rest": 7}, "shares_of_the_highest_filled_state_percent": {"C 2p": 69, "N 2p": 26, "O 2p": 3, "H 1s": 1, "the rest": 1}, "shares_of_the_lowest_empty_state_percent": {"C 2p": 71, "N 2p": 13, "S 3p": 3, "O 2p": 3, "H 1s": 1, "the rest": 8}}, "structure": {"cell": {"a": 8.128, "b": 8.399, "c": 8.774, "alpha": 81.65, "beta": 84.99, "gamma": 81.73}, "sites": [["C", "2i", 0.0142, 0.1886, 0.0675], ["C", "2i", 0.0373, 0.7954, 0.448], ["C", "2i", 0.1379, 0.2927, 0.1024], ["C", "2i", 0.1885, 0.8527, 0.4892], ["C", "2i", 0.2074, 0.6959, 0.4187], ["C", "2i", 0.2429, 0.4643, 0.6529], ["C", "2i", 0.2581, 0.5324, 0.4998], ["C", "2i", 0.2733, 0.6899, 0.257], ["C", "2i", 0.3098, 0.3024, 0.6922], ["C", "2i", 0.3404, 0.4394, 0.3891], ["C", "2i", 0.3882, 0.2106, 0.5799], ["C", "2i", 0.405, 0.2778, 0.4253], ["H", "2i", 0.0221, 0.1443, 0.6545], ["H", "2i", 0.0111, 0.0801, 0.1521], ["H", "2i", 0.0441, 0.2615, 0.4627], ["H", "2i", 0.0404, 0.1523, 0.9525], ["H", "2i", 0.1082, 0.3322, 0.2158], ["H", "2i", 0.1416, 0.4004, 0.0166], ["H", "2i", 0.1843, 0.5357, 0.7412], ["H", "2i", 0.2159, 0.8387, 0.6095], ["H", "2i", 0.2341, 0.9543, 0.4153], ["H", "2i", 0.2616, 0.2221, 0.1019], ["H", "2i", 0.3021, 0.2461, 0.8112], ["H", "2i", 0.4101, 0.5008, 0.1494], ["H", "2i", 0.4374, 0.0849, 0.6148], ["H", "2i", 0.4677, 0.2087, 0.3369], ["O", "2i", 0.1507, 0.7148, 0.9264], ["O", "2i", 0.2999, 0.9541, 0.8853], ["O", "2i", 0.4438, 0.6762, 0.9483], ["N", "2i", 0.2564, 0.8179, 0.1507], ["N", "2i", 0.3454, 0.5371, 0.2456], ["S", "2i", 0.3015, 0.7961, 0.9732]], "relaxed_in": "r²SCAN+rVV10", "starting_structure": "a measured one from the Crystallography Open Database"}, "ground_state": {"method": "r²SCAN+rVV10", "program": "our DFT code", "energy_above_hull_meV_per_atom": 225, "magnetic_order": "none"}, "notes_on_the_results": {"notes": ["What a shell has below the lowest energy that is counted, as in the 2s bands of N, O and F, is left out, so its count can be short. That limit may run through a band here, so the marks and centres of H 1s, N 2p and S 3p may depend on it.", "The remaining notes are on the crystal's structure and ground state.", "Its volume ends 7% smaller than in the measured structure from which it began. The calculation leaves out thermal and zero-point expansion."]}, "run_times": {"this_property": ["Our DFT code, r²SCAN+rVV10 single point with density of states (64 atoms, 3×3×3 k-mesh, 7×7×7 k-mesh for the density of states): 87 s on 16 vCPUs (AMD EPYC)."]}}